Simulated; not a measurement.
{"formula": "LiAgYCl5", "space_group": "C2/c", "property": "band gap", "method": {"name": "HSE06, without phonons or spin–orbit coupling, but for the values that name the coupling", "program": "dft"}, "values": {"band_gap_eV": 4.96, "gap_type": "direct", "valence_top_at": "Γ", "conduction_bottom_at": "Γ", "least_direct_gap_eV": 4.96, "band_gap_with_spin_orbit_eV": 4.94}, "structure": {"cell": {"a": 7.195, "b": 12.352, "c": 9.533, "beta": 110.02}, "sites": [["Li", "4e", 0, 0.285, 0.25], ["Ag", "4e", 0, 0.5623, 0.25], ["Y", "4a", 0, 0, 0], ["Cl", "4e", 0, 0.9082, 0.25], ["Cl", "8f", 0.1551, 0.404, 0.4548], ["Cl", "8f", 0.1819, 0.173, 0.1427]], "relaxed_in": "r²SCAN+rVV10", "starting_structure": "a calculated one from the Alexandria database"}, "ground_state": {"method": "r²SCAN+rVV10", "program": "dft", "energy_above_hull_meV_per_atom": 46, "band_gap_eV": 3.91, "magnetic_order": "none"}, "notes_on_the_results": {"notes": ["The gap with spin–orbit coupling is HSE06's, less the 0.02 eV that the coupling takes from the gap in r²SCAN on this structure."], "on_the_method": {"known_error": "In our tests on ten ionic halides to which it gave 4 to 6 eV, HSE06 was 1.1 to 2.6 eV narrower than the measured band gap."}}, "run_times": {"this_property": ["HSE06 single point with band energies (16 atoms, 18 k-points, bands at 5 k-points): 15 s on 16 vCPUs (AMD EPYC).", "r²SCAN single point (16 atoms, 24 k-points): 17 s on 4 vCPUs (Intel Xeon).", "r²SCAN single point (16 atoms, 96 k-points): 9 s on 16 vCPUs (Intel Xeon).", "r²SCAN single point with band energies (16 atoms, 24 k-points, bands at 76 k-points): 15 s on 16 vCPUs (Intel Xeon).", "r²SCAN single point with band energies (16 atoms, 24 k-points, bands at 5 k-points): 11 s on 4 vCPUs (AMD EPYC).", "r²SCAN+SOC single point with band energies (16 atoms, 24 k-points, with a search for the band edges over many further k-points): 14 s on 16 vCPUs (AMD EPYC).", "Together these used 16 vCPU-minutes.", "Of these, the runs added for a study of the band edges with spin–orbit coupling (methods run: r²SCAN, r²SCAN+SOC) used 12 vCPU-minutes.", "A calculation may also rest on runs that weren't added for it."]}}